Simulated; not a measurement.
{"formula": "Nd5O4(TeO3)2Cl3", "space_group": "C2/m", "property": "electronic permittivity and Born charges", "method": {"name": "HSE06 perturbation theory, with the ions held, on the structure from r²SCAN", "program": "our DFT code", "known_error": "In our tests of HSE06 on 19 crystals without moments, the electronic permittivity was typically 2% from the measured one, and at worst 35% too low, but no tested crystal had 4f in the core."}, "notes": ["The indices and the reflectance, at normal incidence, hold well below the gap and above the vibrations, and the polarisability is by Clausius and Mossotti's relation. A single permittivity is a mean over directions, and the single index and the reflectance follow from the mean electronic permittivity. The principal indices are listed lowest first, and the birefringence is their spread.", "Tensors have x along a and y in the plane of a and b, and a Born tensor is that of the atom at its site's listed position, with a row for each direction of the field. An element's sites are numbered in the structure's order.", "The structure's stability wasn't tested in HSE06.", "The values leave out spin–orbit coupling.", "The remaining notes are on the crystal's structure and ground state.", "Nd is calculated as trivalent, with its 4f electrons held in the core, so their moment and levels are left out. Its PAW file is pslibrary's, regenerated with an added f projector that was set by agreement with VASP.", "The gap in r²SCAN is usually too narrow, but the 4f levels that are left out, above all Pr's and Tb's, can really lie inside a wide gap, and make the real one narrower still.", "The ground state's values with spin–orbit coupling are our DFT code's without it, plus the changes that VASP finds in r²SCAN, since our DFT code can't add it with our PAW files that hold 4f electrons in the core."], "caution": "Some of these results are doubtful; see the notes after them.", "values": {"electronic_permittivity": 3.63, "refractive_index": 1.9, "principal_refractive_indices": [1.85, 1.908, 1.955], "birefringence": 0.106, "reflectance_below_the_gap": 0.097, "electronic_polarisability_Å3_per_formula_unit": 41.1, "electronic_permittivity_tensor": [[3.76, 0, -0.14], [0, 3.64, 0], [-0.14, 0, 3.48]], "born_charges_e": [{"site": "Nd1", "mean": 3.93, "tensor": [[4.63, 0, 0.33], [0, 3.41, 0], [0.22, 0, 3.76]]}, {"site": "Nd2", "mean": 3.76, "tensor": [[3.93, 0, -0.35], [0, 4.13, 0], [-0.26, 0, 3.22]]}, {"site": "Nd3", "mean": 4.08, "tensor": [[4.43, 0, -0.3], [0, 4.22, 0], [-0.58, 0, 3.59]]}, {"site": "Te", "mean": 3.48, "tensor": [[3.97, 0, -0.12], [0, 3.27, 0], [0.04, 0, 3.2]]}, {"site": "Cl1", "mean": -1.52, "tensor": [[-0.97, 0, 0.34], [0, -1.53, 0], [0.29, 0, -2.06]]}, {"site": "Cl2", "mean": -1.4, "tensor": [[-1.55, 0, 0.39], [0, -1.27, 0], [0.27, 0, -1.39]]}, {"site": "O1", "mean": -2.03, "tensor": [[-3.83, 0, -0.93], [0, -1.15, 0], [-0.25, 0, -1.11]]}, {"site": "O2", "mean": -2.04, "tensor": [[-1.87, 0.44, 0.28], [0.33, -2.33, -0.74], [0.02, -0.33, -1.93]]}, {"site": "O3", "mean": -2.5, "tensor": [[-2.52, -0.21, 0.21], [-0.09, -2.74, -0.05], [0.24, -0.08, -2.25]]}]}, "structure": {"cell": {"a": 12.762, "b": 5.668, "c": 10.196, "beta": 90.32}, "sites": [["Nd", "2a", 0, 0, 0], ["Nd", "4i", 0.2908, 0, 0.1052], ["Nd", "4i", 0.3985, 0, 0.7684], ["Te", "4i", 0.0854, 0, 0.6733], ["Cl", "2d", 0, 0.5, 0.5], ["Cl", "4i", 0.1624, 0, 0.3491], ["O", "4i", 0.2246, 0, 0.7192], ["O", "8j", 0.052, 0.2415, 0.7957], ["O", "8j", 0.1456, 0.2534, 0.058]], "relaxed_in": "r²SCAN", "starting_structure": "a calculated one from the Materials Project"}, "ground_state": {"method": "r²SCAN", "program": "our DFT code", "energy_above_hull_meV_per_atom": 0, "magnetic_order_without_4f_moments": "none"}, "notes_on_the_results": {"notes": ["The field's k-mesh was a little too coarse. So HSE06's response is corrected by two thirds of the change that r²SCAN shows from that mesh to a converged one, since HSE06's electronic permittivity changed by about that share in our tests. Uncorrected, the mean electronic permittivity is 3.60."]}, "run_times": {"this_property": ["Our DFT code, HSE06 single point (20 atoms, 9 k-points): 64 s on 16 vCPUs (AMD EPYC).", "Our DFT code, HSE06 DFPT permittivity and Born charges with their ground state (20 atoms, 9 k-points): 12 min on 16 vCPUs (AMD EPYC).", "Our DFT code, r²SCAN DFPT permittivity and Born charges with their ground state, 2 runs (20 atoms): 43 s (9 k-points) and 8.6 min (30 k-points, 288-point k-mesh for the field's response in a reduced basis) on 16 vCPUs (AMD EPYC).", "Together these used 5.9 vCPU-hours."]}}